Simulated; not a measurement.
{"formula": "TiBr3", "space_group": "P-1", "property": "infrared spectrum", "method": {"name": "r²SCAN+U+rVV10 (U = 1.4 eV on Ti), from the harmonic vibrations at Γ and the Born charges, with those charges from Berry phases, and with the electronic permittivity in HSE06", "program": "dft", "known_error": "In our tests of r²SCAN on 200 measured infrared and Raman lines of 41 crystals, half of the frequencies were within 1.6% and nine in ten within 7%, soft ones worst, but no intensity was compared with a measurement; none of those tests was on a magnet."}, "notes": ["In our tests HSE06's electronic permittivity was 5% below the measured one in MnO, and 7 to 25% below PBEsol+U's in four oxides.", "By symmetry, the optical modes are 12Ag, seen in Raman spectra alone; and 9Au, seen in infrared spectra alone.", "Only a few kinds of bond are examined in naming a mode's motion, so it may also stretch others.", "The lines are at their harmonic, transverse frequencies. Stability away from Γ wasn't calculated. Intensities are areas, averaged over directions and for a mole of the formula as it's written. A relative one has the largest as 100, and is null where symmetry forbids the line. Only the main shares of the kinetic energy are given.", "The remaining notes are on the crystal's structure and ground state.", "In our tests on five chlorides and bromides, the gap in r²SCAN with a U was up to 1.5 eV too narrow.", "r²SCAN+U+rVV10 can choose the wrong magnetic order, or give one to a crystal that really has none.", "A U can give moments to a compound with one d electron that really has none, as it does the metal SrVO₃, and VO₂, whose ions really pair.", "With a U, an order of the d orbitals can distort a crystal far more than it really does."], "caution": "The crystal's structure or ground state is in some doubt; see the notes after the results.", "structure": {"cell": {"a": 6.449, "b": 6.59, "c": 7.203, "alpha": 90.98, "beta": 116.03, "gamma": 119.29}, "sites": [["Ti", "2i", 0.1632, 0.3258, 0.0007], ["Br", "2i", 0.014, 0.4308, 0.2409], ["Br", "2i", 0.3105, 0.0794, 0.2406], ["Br", "2i", 0.3351, 0.2698, 0.7589]], "relaxed_in": "r²SCAN+U+rVV10 (U = 1.4 eV on Ti)", "starting_structure": "a measured one from the Crystallography Open Database"}, "values": {"infrared_active_lines": 9, "strongest_line_cm-1": 226, "its_intensity_km_per_mol": 366, "total_intensity_km_per_mol": 845, "highest_polar_longitudinal_frequency_cm-1": 332, "lines": [{"frequency_cm-1": 60, "symmetry": "Ag", "relative_intensity": null, "raman_active": true, "kinetic_energy": "Br 100%"}, {"frequency_cm-1": 65, "symmetry": "Ag", "relative_intensity": null, "raman_active": true, "kinetic_energy": "Br 99%"}, {"frequency_cm-1": 73, "symmetry": "Au", "relative_intensity": 0, "raman_active": false, "kinetic_energy": "Br 97%"}, {"frequency_cm-1": 89, "symmetry": "Ag", "relative_intensity": null, "raman_active": true, "kinetic_energy": "Br 99%"}, {"frequency_cm-1": 95, "symmetry": "Au", "relative_intensity": 3, "raman_active": false, "kinetic_energy": "Br 92%"}, {"frequency_cm-1": 96, "symmetry": "Au", "relative_intensity": 3, "raman_active": false, "kinetic_energy": "Br 91%"}, {"frequency_cm-1": 100, "symmetry": "Ag", "relative_intensity": null, "raman_active": true, "kinetic_energy": "Br 67%, Ti 33%"}, {"frequency_cm-1": 125, "symmetry": "Ag", "relative_intensity": null, "raman_active": true, "kinetic_energy": "Br 81%, Ti 19%"}, {"frequency_cm-1": 130, "symmetry": "Ag", "relative_intensity": null, "raman_active": true, "kinetic_energy": "Br 91%"}, {"frequency_cm-1": 131, "symmetry": "Ag", "relative_intensity": null, "raman_active": true, "kinetic_energy": "Br 99%"}, {"frequency_cm-1": 138, "symmetry": "Ag", "relative_intensity": null, "raman_active": true, "kinetic_energy": "Br 96%"}, {"frequency_cm-1": 139, "symmetry": "Au", "relative_intensity": 4, "raman_active": false, "kinetic_energy": "Br 99%"}, {"frequency_cm-1": 147, "symmetry": "Au", "relative_intensity": 1, "raman_active": false, "kinetic_energy": "Br 100%"}, {"frequency_cm-1": 175, "symmetry": "Ag", "relative_intensity": null, "raman_active": true, "kinetic_energy": "Br 100%"}, {"frequency_cm-1": 179, "symmetry": "Au", "relative_intensity": 4, "raman_active": false, "kinetic_energy": "Br 97%"}, {"frequency_cm-1": 207, "symmetry": "Ag", "relative_intensity": null, "raman_active": true, "kinetic_energy": "Ti 68%, Br 32%", "motion": "stretches Ti–Br"}, {"frequency_cm-1": 220, "symmetry": "Au", "relative_intensity": 76, "raman_active": false, "kinetic_energy": "Ti 74%, Br 26%", "motion": "stretches Ti–Br"}, {"frequency_cm-1": 226, "symmetry": "Au", "relative_intensity": 100, "raman_active": false, "kinetic_energy": "Ti 72%, Br 28%", "motion": "stretches Ti–Br"}, {"frequency_cm-1": 264, "symmetry": "Ag", "relative_intensity": null, "raman_active": true, "kinetic_energy": "Ti 85%", "motion": "stretches Ti–Br"}, {"frequency_cm-1": 273, "symmetry": "Ag", "relative_intensity": null, "raman_active": true, "kinetic_energy": "Ti 79%, Br 21%", "motion": "stretches Ti–Br"}, {"frequency_cm-1": 297, "symmetry": "Au", "relative_intensity": 40, "raman_active": false, "kinetic_energy": "Ti 80%, Br 20%", "motion": "stretches Ti–Br"}]}, "ground_state": {"method": "r²SCAN+U+rVV10", "program": "dft", "energy_above_hull_meV_per_atom": 0, "magnetic_order": "ferromagnetic", "kind_of_order_is_decided_in_this_method": false}, "notes_on_the_results": {"notes": ["The Born charges, as means over directions and each element's atoms, are 3.20 for Ti and −1.07 for Br. A line's dipole needn't follow from the mean Born charges, since their principal values run from 1.98 to 4.18 for Ti and from −1.99 to −0.31 for Br.", "The remaining notes are on the crystal's structure and ground state.", "The crystal's relaxation began in space group R-3 with 8 atoms in the primitive cell, and didn't keep that symmetry.", "The magnetic order is undecided, since the lowest states are too close to rank with confidence.", "The gap depends on the order: in r²SCAN+U+rVV10 and on the same k-points, another state, with opposed spins and no net moment, has a gap that is 0.09 eV wider."]}, "run_times": {"this_property": ["r²SCAN+U+rVV10 finite-difference Γ-point phonons with their ground state (8 atoms, 80 k-points, spin-polarised): 22 min on 16 vCPUs (Intel Xeon).", "r²SCAN+U+rVV10 single point with Berry-phase polarisation, 25 runs (8 atoms, 100 k-points, spin-polarised): 16 to 42 s each on 16 vCPUs (Intel Xeon), summing to 12 min.", "HSE06 single point (8 atoms, 3×3×3 k-mesh, spin-polarised): 6.0 min on 16 vCPUs (Intel Xeon).", "HSE06 DFPT permittivity and Born charges with their ground state (8 atoms, 3×3×3 k-mesh, 4×4×4 k-mesh for the field's response in a reduced basis, 6×6×6 k-mesh for the sum of the electric susceptibility, 2×2×2 k-mesh for the exact exchange in that response, spin-polarised): 77 min on 32 vCPUs (Intel Xeon).", "Together these used 52 vCPU-hours."]}}